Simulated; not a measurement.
{"formula": "Zr2PdZn2", "space_group": "P4/mbm", "property": "orbital make-up of the electronic states", "method": {"name": "r²SCAN, with Löwdin's projections of the states", "program": "our DFT code", "known_error": "In our tests on 61 crystals, our DFT code and VASP agreed within 0.05 eV on a centre and 1 point on a share nine times in ten, but another choice of orbitals often changes a share by 10 to 60% of itself, and typically moves a centre by 0.1 eV, or by 0.3 for an early metal's d and 0.7 for a metal's p."}, "notes": ["Our DFT code projects the states on free atoms' orbitals, made orthogonal by Löwdin's method, and our own script averages over energy, so counts and shares are approximate.", "A shell's centre is the mean energy of the middle 80% of its filled states, over all its element's atoms, and its marks are the means around their 10% and 90% points. Its count includes its share of the bonds, so a formally empty shell has one too.", "In our tests against measurement (in arXiv:1505.05245 and arXiv:2007.11150), r²SCAN put the d states of Zn and Cd 1.6 to 3.2 eV too high.", "Energies are from the Fermi level, and states are counted down to −12 eV, or −17 for Zr 4d and Zn 3d. A shell may have gaps between its marks, so its centre is a mean and needn't be a level. Weight in a distant band can pull a mark far out, and the centre too.", "Densities of states are of both spins, and are converged to about 5%, except beside narrow peaks and in dips. Those at the Fermi level are averaged over about 0.1 eV, so beside a steep edge they take in its tail.", "The rest of the states lies in shells that aren't named, such as most elements' outer s, or in no orbital, as between the atoms. Most metals' empty p shells aren't projected on, so their neighbours' counts and shares take in part of that weight."], "values": {"filled_shells": {"Zr 4d": {"electrons_per_atom": 3.3, "centre_eV": -1.62, "lower_mark_eV": -5.1, "upper_mark_eV": -0.2}, "Pd 4d": {"electrons_per_atom": 9.3, "centre_eV": -3.1, "lower_mark_eV": -4.2, "upper_mark_eV": -2.0}, "Zn 3d": {"electrons_per_atom": 9.9, "centre_eV": -7.2, "lower_mark_eV": -7.5, "upper_mark_eV": -6.9}}, "states_at_the_fermi_level_per_eV_per_atom": 0.7, "mean_states_per_eV_per_atom_in_ranges_from_the_fermi_level": {"−1.5 to 0 eV": 0.8, "−0.3 to 0 eV": 0.77, "0 to 0.3 eV": 0.62, "0 to 1.5 eV": 0.6}, "shares_at_the_fermi_level_percent": {"Zr 4d": 71, "Pd 4d": 6, "Zn 3d": 1, "the rest": 22}, "states_at_the_fermi_level_per_eV_per_atom_of_its_element": {"Zr 4d": 1.23, "Pd 4d": 0.21, "Zn 3d": 0.025}}, "structure": {"cell": {"a": 6.733, "c": 3.903}, "sites": [["Zr", "4g", 0.1712, 0.6712, 0], ["Pd", "2b", 0, 0, 0.5], ["Zn", "4h", 0.37, 0.87, 0.5]], "relaxed_in": "r²SCAN", "starting_structure": "a calculated one from the Alexandria database"}, "ground_state": {"method": "r²SCAN", "program": "our DFT code", "energy_above_hull_meV_per_atom": 66, "magnetic_order": "none"}, "notes_on_the_results": {"notes": ["Within 1.5 eV of the Fermi level the density of states, per eV and atom and averaged over about 0.1 eV, is highest (1.25) at −0.50 eV. It stays above half of that from −1.13 to +0.18 eV. Within 1.5 eV of the Fermi level it is lowest (0.43) at −1.40 eV."]}, "run_times": {"this_property": ["Our DFT code, r²SCAN single point with density of states (10 atoms, 324 k-points, 1,700-point k-mesh for the density of states): 13 s on 16 vCPUs (AMD EPYC)."]}}